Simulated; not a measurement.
{"formula": "ZrO2", "space_group": "Pca2_1", "property": "core-level shift in X-ray photoemission", "of": {"line": "O 1s", "reference": "IrO₂, in space group 136"}, "method": {"name": "r²SCAN without spin–orbit coupling, with a core electron taken out of one atom in a supercell of 48 atoms, and the valence electrons relaxed (ΔSCF). Our own script subtracts the reference crystal's result", "program": "VASP 6.6.1, with our DFT code and pydefect 0.10.1 for a charged supercell's images", "known_error": "In our tests on 16 lines of oxides with a gap, 11 shifts were 0.4 to 1.5 eV above the measured ones, by 1.1 on average, and the others, which were Ti's and those of the narrow-gap Bi₂O₂Se, were up to 0.8 below them."}, "notes": ["The hole leaves the supercell charged. The screening part includes a correction of +0.50 eV for its periodic images, with the electrons' permittivity of 4.9 to 5.2 that our DFT code gives in r²SCAN.", "Counted from the valence band's top, as the known error's measurements of such crystals are too, a shift tells as much of that top as of the atom's charge. Counted from the Fermi level, as most spectra are, the line would lie higher by up to that top's real distance from the conduction band. The top is r²SCAN's, whose error differs between kinds of state, so a small shift between two crystals with unlike tops may be the functional's.", "The sites of O are numbered as the structure lists them, and a value without a site is the mean over its atoms.", "A positive shift is a higher binding energy than the reference's. The initial-state part is from the level's depth in the ground state, and the screening part is positive where the hole is screened less well than in the reference. Satellites, vibrations and surfaces are left out.", "The level's depth is from the crystal's own cell, and the screening part from two runs of the supercell with the same settings, with the hole and without. There the hole's atom is a species of its own, and the others may have softer PAW files.", "The reference was calculated at its measured structure.", "The remaining notes are on the crystal's structure and ground state.", "The gap in r²SCAN is typically 20 to 30% too narrow, by our tests."], "structure": {"cell": {"a": 5.287, "b": 5.073, "c": 5.098}, "sites": [["Zr", "4a", 0.0306, 0.2336, 0], ["O", "4a", 0.1342, 0.4323, 0.3582], ["O", "4a", 0.2294, 0.9637, 0.7512]], "relaxed_in": "r²SCAN", "starting_structure": "a calculated one from the Materials Project"}, "values": {"binding_energy_from_the_valence_band_top_eV": 527.86, "binding_energy_shift_eV": -2.14, "initial_state_part_eV": -3.6, "screening_part_eV": 1.46, "binding_energy_from_the_valence_band_top_by_site_eV": {"O1": 527.64, "O2": 528.07}, "binding_energy_shift_by_site_eV": {"O1": -2.36, "O2": -1.93}, "initial_state_part_by_site_eV": {"O1": -3.8, "O2": -3.41}, "screening_part_by_site_eV": {"O1": 1.44, "O2": 1.49}, "counted_from": "the valence band's top", "reference_counted_from": "the Fermi level"}, "ground_state": {"method": "r²SCAN", "program": "our DFT code", "energy_above_hull_meV_per_atom": 17, "magnetic_order": "none"}, "notes_on_the_results": {"notes": ["The remaining notes are on the crystal's structure and ground state.", "The crystal lies 17 meV per atom above another structure of this formula, a measured one (COD 2300296) in space group P2_1/c."]}, "run_times": {"this_property": ["Our DFT code, r²SCAN DFPT permittivity and Born charges with their ground state (12 atoms, 72 k-points, further k-points of its own for the field's response): 13 s on 16 vCPUs (Intel Xeon).", "pydefect, image-charge correction: 3 s on 4 vCPUs (Intel Xeon).", "Its runs, timed or not, include those on its reference."]}}